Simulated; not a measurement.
{"formula": "Cs4La3YO8", "space_group": "R-3m", "property": "Bader charges", "method": {"name": "r²SCAN, with Bader's analysis of the density", "program": "our DFT code", "known_error": "In our tests on over 100 crystals, our DFT code's and VASP's mean charges of an element differed by 0.01 e in the median, and by about 0.3 e at most, in perchlorates, where our DFT code's match a calculation with all the electrons."}, "notes": ["A Bader charge is not an oxidation state: in a salt it's usually smaller, and in an alloy it also counts how the atoms share the space.", "Our own script averages the atoms' charges, and gives any maximum of the density on a bond between two like atoms of a non-metal or metalloid to those atoms.", "The remaining notes are on the crystal's structure and ground state.", "The gap in r²SCAN is typically 20 to 30% too narrow, by our tests."], "structure": {"cell": {"a": 7.419, "c": 20.657}, "sites": [["Cs", "3a", 0, 0, 0], ["Cs", "9e", 0.5, 0, 0], ["La", "9d", 0.5, 0, 0.5], ["Y", "3b", 0, 0, 0.5], ["O", "6c", 0, 0, 0.2235], ["O", "18h", 0.16, 0.84, 0.5562]], "relaxed_in": "r²SCAN", "starting_structure": "a calculated one from the Alexandria database"}, "values": {"mean_charges_e": {"Cs": 0.79, "La": 2.05, "Y": 2.19, "O": -1.44}, "mean_basin_volumes_Å3": {"Cs": 30.9, "La": 19.3, "Y": 13.5, "O": 16.6}}, "ground_state": {"method": "r²SCAN", "program": "our DFT code", "energy_above_hull_meV_per_atom": 14, "magnetic_order": "none"}, "run_times": {"this_property": ["Our DFT code, r²SCAN single point with Bader charges (16 atoms, 5×5×5 k-mesh): 26 s on 4 vCPUs (Intel Xeon)."]}}